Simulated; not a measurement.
{"material": "Pd(111) on MgCO₃(10−14) (calcite structure)", "family": "metal films on oxides and halides", "design": {"metal": "Pd(111)", "substrate": "MgCO3(10-14)"}, "interface": "Pd(111) on MgCO₃(10−14) (calcite structure)", "metal_structure": "fcc", "model": "A clean film on a clean face, at 0 K. It is strained to a common cell with at least six of its atoms to a layer, and never to a smaller one or a multiple of that, even where the two lattices match, so it usually meets the face at many different sites. The work of adhesion is the work to part them, or twice the metal's surface energy if that is less. The contact angle follows from it by the Young–Dupré equation.", "method": "r²SCAN+rVV10 with PAW at 450 eV, in the DFT code. The learned potential PET-MAD searched for the face's reconstruction and the film's placing, and DFT relaxed the lowest that it found, with the ceramic's lower half held and the film's outer layers rigid. There is no dipole correction. Each material's crystal and surface energy, and an insulator's band edges, were calculated once beforehand, and aren't among this design's timed runs.", "check_against_measurements": {"summary": "The work of adhesion was compared with published wetting, mostly read at second hand (Harding 1970, Ogino 1973, Li 1992, Gladkikh 2015, and others). Nearly all is of liquid drops, whose works were divided by 0.78, the median ratio of the liquids' measured tensions to the calculated surface energies. On 46 pairs, changes were 0.73 J/m² off, against 0.84 for predicting none, but changes of substrate alone were no better than predicting none, and Fe, Co and Ni on silica came out about 1 J/m² too low. So the least change is supported only for a change of metal. A single contact angle, fitted to all pairs, does better, at 0.60. Pairs that reacted in the laboratory were left out, though some are allowed here, such as Ti on MgO. The angle was not scored, and the height and the barrier are unchecked. Three pairs that were found later, on Y₂O₃ and BaTiO₃, were missed by 0.4 to 0.6 J/m², and leave those figures nearly as they are. Only 16 of the listed crystals were compared, so the rest are unchecked, as are films of Sb, Bi and compounds.", "properties": {"work of adhesion": {"bar": "missed, with an error in a change of 0.73 J/m² where at most 0.45 was allowed, and 73% of signs right where 80% were needed", "least_change_taken_as_resolved": "0.8 J/m²"}}, "failed": {"a work of adhesion's change between two substrates": "an error in a change of 0.68 J/m², against a bar of 0.45 and 0.60 for predicting no change"}}, "work_of_adhesion_J_per_m2": 0.64, "work_to_part_J_per_m2": 0.64, "work_to_part_before_sides_relax_J_per_m2": 0.69, "work_to_part_by_PET_MAD_J_per_m2": 0.38, "given_back_as_sides_relax_J_per_m2": {"film": 0.01, "ceramic": 0.04}, "contact_angle_degrees": 132, "metal_surface_energy_J_per_m2": 1.89, "ceramic_surface_energy_mean_of_both_faces_J_per_m2": 0.78, "first_layer_above_highest_ceramic_atom_angstrom": 2.3, "first_layer_to_nearest_ceramic_atom": {"Pd–O": {"least_angstrom": 2.36, "mean_angstrom": 2.8, "film_atoms": 10, "film_atoms_near_the_least": 3, "near_means_within_angstrom": 0.35}, "Pd–Mg": {"least_angstrom": 3.19, "mean_angstrom": 3.42, "film_atoms": 10, "film_atoms_near_the_least": 7, "near_means_within_angstrom": 0.35}, "Pd–C": {"least_angstrom": 3.13, "mean_angstrom": 3.38, "film_atoms": 10, "film_atoms_near_the_least": 7, "near_means_within_angstrom": 0.35}}, "in_the_top_angstrom_of_a_cell_of_the_bare_face": "4 O, 2 C and 2 Mg", "area_angstrom2": 67.4, "film_principal_strains": [0.0585, -0.0295], "angle_as_laid_between_film_shortest_in_plane_bond_and_face_shortest_repeat_degrees": 32.2, "k_mesh": [6, 2, 1], "electron_barrier_with_HSE06_edges_eV": 3.22, "ceramic_HSE06_gap_on_its_mesh_eV": 7.18, "barrier_range_over_the_middle_atoms_eV": 0.1, "barrier_definition": "The bulk's HSE06 conduction edge, lined up on the electrostatic potential at the slab's middle atoms, less the slab's r²SCAN+rVV10 Fermi level. The range is the span of those atoms' line-ups. That span is between single sites of a thin, relaxed slab, and isn't the mean's error. In 173 test designs the innermost atoms alone moved the mean by at most about 0.25 eV.", "bulk_HSE06_and_r2SCAN_edges_seconds_on_16_CPUs": 46, "crystals": ["MgCO₃ is indexed in R-3c, with a = 4.626 Å, c = 14.847 Å, as DFT relaxed it. It started from the Crystallography Open Database's entry 9000971, which PET-MAD relaxed first."], "structure_relaxed_by_PET_MAD": {"cell_angstrom": [[-2.48, 3.904, 0.0], [-12.293, -7.809, 0.0], [0.0, 0.0, 29.616]], "elements": ["O", "O", "O", "O", "Mg", "Mg", "C", "C", "Mg", "Mg", "O", "O", "C", "C", "O", "O", "O", "O", "O", "O", "O", "O", "O", "O", "Mg", "Mg", "C", "C", "Mg", "Mg", "C", "C", "O", "O", "O", "O", "O", "O", "O", "O", "O", "O", "O", "O", "Mg", "Mg", "C", "C", "Mg", "Mg", "C", "C", "O", "O", "O", "O", "O", "O", "O", "O", "O", "O", "O", "O", "Mg", "Mg", "C", "C", "Mg", "Mg", "C", "C", "O", "O", "O", "O", "O", "O", "O", "O", "Pd", "Pd", "Pd", "Pd", "Pd", "Pd", "Pd", "Pd", "Pd", "Pd", "Pd", "Pd", "Pd", "Pd", "Pd", "Pd", "Pd", "Pd", "Pd", "Pd", "Pd", "Pd", "Pd", "Pd", "Pd", "Pd", "Pd", "Pd", "Pd", "Pd", "Pd", "Pd", "Pd", "Pd", "Pd", "Pd", "Pd", "Pd", "Pd", "Pd"], "positions_angstrom": [[-5.08, 0.361, 5.5], [-11.227, -3.544, 5.5], [-1.242, 1.107, 5.5], [-7.388, -2.798, 5.5], [-6.741, 1.158, 6.334], [-12.888, -2.746, 6.334], [-4.025, 0.232, 6.169], [-10.171, -3.673, 6.169], [-1.225, -0.736, 6.333], [-7.371, -4.64, 6.333], [-7.746, -0.684, 6.12], [-13.892, -4.589, 6.12], [-7.056, -1.788, 6.169], [-13.202, -5.692, 6.169], [-3.32, -0.862, 6.12], [-9.466, -4.767, 6.12], [-6.007, -1.824, 6.952], [-12.153, -5.728, 6.952], [-3.612, 1.196, 6.953], [-9.758, -2.708, 6.953], [-1.302, -0.053, 8.246], [-7.448, -3.957, 8.246], [-6.155, 0.797, 8.247], [-12.302, -3.108, 8.247], [-3.045, 0.823, 8.938], [-9.191, -3.082, 8.938], [-0.252, -0.156, 8.981], [-6.398, -4.06, 8.981], [-6.103, -1.153, 8.938], [-12.25, -5.058, 8.938], [-5.802, 1.791, 8.982], [-11.948, -2.114, 8.982], [-4.01, -1.031, 8.958], [-10.156, -4.935, 8.958], [-2.045, 2.665, 8.958], [-8.191, -1.239, 8.958], [-4.763, 1.694, 9.723], [-10.909, -2.211, 9.723], [-6.044, -3.079, 9.723], [-12.191, -6.983, 9.723], [-2.436, 0.439, 10.941], [-8.57, -3.463, 10.946], [-6.176, -0.447, 10.954], [-12.332, -4.35, 10.932], [-7.922, 0.43, 11.693], [-14.07, -3.468, 11.675], [-5.151, -0.545, 11.711], [-11.303, -4.446, 11.682], [-2.371, -1.511, 11.69], [-8.519, -5.414, 11.68], [-2.083, 1.409, 11.694], [-8.222, -2.497, 11.707], [-2.775, 2.492, 11.737], [-8.91, -1.412, 11.739], [-4.466, -1.632, 11.751], [-10.614, -5.529, 11.717], [-1.034, 1.306, 12.432], [-7.182, -2.609, 12.46], [-4.8, 0.447, 12.455], [-10.955, -3.454, 12.426], [-7.356, 0.041, 13.743], [-13.51, -3.831, 13.686], [-2.443, -0.846, 13.727], [-8.628, -4.774, 13.709], [-4.157, 0.08, 14.368], [-10.352, -3.823, 14.337], [-1.406, -0.861, 14.502], [-7.592, -4.815, 14.478], [-7.236, -1.915, 14.39], [-13.379, -5.771, 14.335], [-6.931, 0.991, 14.508], [-13.097, -2.882, 14.464], [-5.136, -1.82, 14.616], [-11.298, -5.687, 14.543], [-3.195, 1.951, 14.624], [-9.367, -1.991, 14.554], [-5.838, 0.853, 15.146], [-12.039, -3.034, 15.149], [-1.072, 0.188, 15.132], [-7.272, -3.789, 15.165], [-5.475, 5.884, 17.43], [-2.992, 4.696, 17.415], [-7.962, 4.395, 17.422], [-5.488, 3.188, 17.452], [-10.379, 2.826, 17.428], [-7.943, 1.66, 17.463], [-12.828, 1.235, 17.468], [-10.359, 0.078, 17.416], [-15.302, -0.364, 17.424], [-12.816, -1.49, 17.46], [-3.902, 3.436, 19.674], [-3.908, 6.169, 19.641], [-6.367, 1.889, 19.683], [-6.384, 4.612, 19.655], [-8.814, 0.327, 19.677], [-8.83, 3.067, 19.665], [-11.265, -1.227, 19.663], [-11.276, 1.494, 19.661], [-13.747, -2.813, 19.654], [-13.746, -0.071, 19.671], [-4.791, 4.848, 21.869], [-2.322, 3.676, 21.869], [-7.25, 3.286, 21.869], [-4.78, 2.114, 21.869], [-9.708, 1.724, 21.869], [-7.239, 0.553, 21.869], [-12.167, 0.162, 21.869], [-9.698, -1.009, 21.869], [-14.626, -1.4, 21.869], [-12.156, -2.571, 21.869], [-5.618, 6.149, 24.116], [-3.148, 4.978, 24.116], [-8.076, 4.587, 24.116], [-5.607, 3.416, 24.116], [-10.535, 3.026, 24.116], [-8.066, 1.854, 24.116], [-12.994, 1.464, 24.116], [-10.524, 0.292, 24.116], [-15.452, -0.098, 24.116], [-12.983, -1.269, 24.116]]}, "structure_relaxed_by_DFT": {"cell_angstrom": [[-2.48, 3.904, 0.0], [-12.293, -7.809, 0.0], [0.0, 0.0, 29.616]], "elements": ["O", "O", "O", "O", "Mg", "Mg", "C", "C", "Mg", "Mg", "O", "O", "C", "C", "O", "O", "O", "O", "O", "O", "O", "O", "O", "O", "Mg", "Mg", "C", "C", "Mg", "Mg", "C", "C", "O", "O", "O", "O", "O", "O", "O", "O", "O", "O", "O", "O", "Mg", "Mg", "C", "C", "Mg", "Mg", "C", "C", "O", "O", "O", "O", "O", "O", "O", "O", "O", "O", "O", "O", "Mg", "Mg", "C", "C", "Mg", "Mg", "C", "C", "O", "O", "O", "O", "O", "O", "O", "O", "Pd", "Pd", "Pd", "Pd", "Pd", "Pd", "Pd", "Pd", "Pd", "Pd", "Pd", "Pd", "Pd", "Pd", "Pd", "Pd", "Pd", "Pd", "Pd", "Pd", "Pd", "Pd", "Pd", "Pd", "Pd", "Pd", "Pd", "Pd", "Pd", "Pd", "Pd", "Pd", "Pd", "Pd", "Pd", "Pd", "Pd", "Pd", "Pd", "Pd"], "positions_angstrom": [[-5.08, 0.361, 5.5], [-11.227, -3.544, 5.5], [-1.242, 1.107, 5.5], [-7.388, -2.798, 5.5], [-6.741, 1.158, 6.334], [-12.888, -2.746, 6.334], [-4.025, 0.232, 6.169], [-10.171, -3.673, 6.169], [-1.225, -0.736, 6.333], [-7.371, -4.64, 6.333], [-7.746, -0.684, 6.12], [-13.892, -4.589, 6.12], [-7.056, -1.788, 6.169], [-13.202, -5.692, 6.169], [-3.32, -0.862, 6.12], [-9.466, -4.767, 6.12], [-6.007, -1.824, 6.952], [-12.153, -5.728, 6.952], [-3.612, 1.196, 6.953], [-9.758, -2.708, 6.953], [-1.302, -0.053, 8.246], [-7.448, -3.957, 8.246], [-6.155, 0.797, 8.247], [-12.302, -3.108, 8.247], [-3.045, 0.823, 8.938], [-9.191, -3.082, 8.938], [-0.252, -0.156, 8.981], [-6.398, -4.06, 8.981], [-6.103, -1.153, 8.938], [-12.25, -5.058, 8.938], [-5.802, 1.791, 8.982], [-11.948, -2.114, 8.982], [-4.01, -1.031, 8.958], [-10.156, -4.935, 8.958], [-2.045, 2.665, 8.958], [-8.191, -1.239, 8.958], [-4.763, 1.694, 9.723], [-10.909, -2.211, 9.723], [-6.044, -3.079, 9.723], [-12.191, -6.983, 9.723], [-2.433, 0.442, 10.923], [-8.568, -3.461, 10.926], [-6.179, -0.438, 10.934], [-12.332, -4.34, 10.915], [-7.923, 0.435, 11.704], [-14.069, -3.463, 11.684], [-5.149, -0.538, 11.691], [-11.298, -4.44, 11.668], [-2.375, -1.504, 11.7], [-8.52, -5.409, 11.688], [-2.083, 1.42, 11.675], [-8.223, -2.487, 11.686], [-2.777, 2.503, 11.697], [-8.912, -1.402, 11.698], [-4.462, -1.626, 11.711], [-10.61, -5.525, 11.681], [-1.039, 1.32, 12.416], [-7.188, -2.594, 12.442], [-4.798, 0.447, 12.438], [-10.95, -3.455, 12.416], [-7.358, 0.044, 13.703], [-13.504, -3.832, 13.648], [-2.454, -0.82, 13.688], [-8.634, -4.747, 13.664], [-4.162, 0.078, 14.387], [-10.346, -3.823, 14.365], [-1.403, -0.85, 14.45], [-7.594, -4.799, 14.431], [-7.257, -1.892, 14.405], [-13.393, -5.754, 14.352], [-6.937, 1.014, 14.453], [-13.098, -2.866, 14.413], [-5.15, -1.798, 14.522], [-11.306, -5.675, 14.465], [-3.195, 1.958, 14.534], [-9.37, -1.977, 14.478], [-5.846, 0.894, 15.092], [-12.043, -3.004, 15.099], [-1.056, 0.19, 15.085], [-7.273, -3.78, 15.124], [-5.466, 5.88, 17.43], [-2.986, 4.686, 17.398], [-7.95, 4.376, 17.404], [-5.479, 3.181, 17.448], [-10.369, 2.807, 17.431], [-7.932, 1.64, 17.461], [-12.826, 1.222, 17.457], [-10.356, 0.06, 17.404], [-15.298, -0.377, 17.414], [-12.814, -1.503, 17.438], [-3.896, 3.438, 19.656], [-3.903, 6.164, 19.63], [-6.362, 1.882, 19.664], [-6.385, 4.61, 19.646], [-8.818, 0.319, 19.659], [-8.82, 3.066, 19.653], [-11.265, -1.23, 19.646], [-11.275, 1.486, 19.644], [-13.745, -2.814, 19.635], [-13.748, -0.073, 19.654], [-4.798, 4.856, 21.84], [-2.328, 3.685, 21.84], [-7.256, 3.294, 21.84], [-4.787, 2.123, 21.84], [-9.715, 1.733, 21.84], [-7.245, 0.561, 21.84], [-12.173, 0.171, 21.84], [-9.704, -1.0, 21.84], [-14.632, -1.391, 21.84], [-12.162, -2.562, 21.84], [-5.624, 6.158, 24.086], [-3.155, 4.986, 24.086], [-8.083, 4.596, 24.086], [-5.613, 3.425, 24.086], [-10.541, 3.034, 24.086], [-8.072, 1.863, 24.086], [-13.0, 1.472, 24.086], [-10.53, 0.301, 24.086], [-15.458, -0.089, 24.086], [-12.989, -1.261, 24.086]]}, "run_times": ["search of a film's placings with PET-MAD (120 atoms): 66 s on 16 vCPUs (Intel Xeon).", "r²SCAN+rVV10 relaxation of a slab, 5 runs (40 to 120 atoms): 37 to 307 s each on 16 vCPUs (AMD EPYC, Intel Xeon).", "r²SCAN+rVV10 levels of a slab (120 atoms): 98 s on 16 vCPUs (AMD EPYC)."]}